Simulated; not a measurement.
{"formula": "Rh2SnP", "space_group": "Pmmn", "property": "Mössbauer parameters", "of": {"nucleus": "119Sn"}, "method": {"name": "r²SCAN", "program": "dft", "known_error": "In our tests its isomer shifts missed 27 measured ones by 0.12 mm/s on average, and its splittings were typically a quarter off, and too large for tin(II)."}, "notes": ["The parameters are for atoms at rest. Velocities are for the γ ray of 23.87 keV. The splitting has the sign of eQVzz, for the excited level's tabulated quadrupole moment Q of −132 mb (Stone, IAEA, INDC(NDS)-0833, 2021).", "The isomer shift is against CaSnO₃ or SnO₂, from the density at the nucleus by a straight line that is fitted to the measured shifts of 27 sites. How well it ranks similar crystals hasn't been tested.", "Spin–orbit coupling is left out, which can move the gradients at and beside Sn. In our tests it moved some heavy elements' by next to nothing, and Bi's in Bi₂Se₃ by over half."], "values": {"sites": {"Sn": {"isomer_shift_mm_per_s": 1.86, "quadrupole_splitting_mm_per_s": -0.91, "Vzz_1e21_V_per_m2": 10.2, "asymmetry": 0.7, "Vzz_axis": "along b"}}}, "structure": {"origin_choice": 2, "cell": {"a": 3.681, "b": 5.593, "c": 6.374}, "sites": [["Rh", "4e", 0.25, 0.0054, 0.19], ["Sn", "2a", 0.25, 0.25, 0.5741], ["P", "2b", 0.25, 0.75, 0.9025]], "relaxed_in": "r²SCAN", "starting_structure": "a calculated one from the Open Quantum Materials Database"}, "ground_state": {"method": "r²SCAN", "program": "dft", "energy_above_hull_meV_per_atom": 29, "magnetic_order": "none"}, "notes_on_the_results": {"notes": ["By Löwdin's projections, Sn's valence shell holds 1.45 s and 2.54 p electrons, of which the p orbital along the axis of Vzz holds 0.78 electrons, and the two across it 0.88 each on average. These counts move charge from anions to cations, so they compare only between sites with like neighbours, and to about 0.03 electron. In our tests an imbalance of under 0.2 electron followed the gradient poorly. In a few test crystals an s electron was worth about +3.6 mm/s of shift, and a p electron −0.4.", "The remaining notes are on the crystal's structure and ground state.", "The crystal lies 29 meV per atom above another structure of this formula, one from Alexandria in space group P2_1/c."]}, "run_times": {"this_property": ["r²SCAN single point with electric field gradients, 2 runs (8 atoms): 9 s (1,344 k-points) and 17 s (2,880 k-points) on 16 vCPUs (AMD EPYC).", "r²SCAN single point (8 atoms, 672 k-points): 37 s on 4 vCPUs (Intel Xeon).", "Together these used 9.4 vCPU-minutes."]}}